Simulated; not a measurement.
{"material": "Hf on β-Ga₂O₃(100)", "family": "contacts to zinc oxide and gallium oxide", "design": {"semiconductor": "beta-Ga2O3", "face": "(100)", "contact": "Hf"}, "name": "Hf on β-Ga₂O₃(100)", "semiconductor": "beta-Ga2O3", "semiconductor_face": "(100)", "contact": "Hf", "contact_structure": "hcp", "contact_space_group": "P6_3/mmc", "spin": "none, so any magnetic order is left out", "terminating_element": null, "segregated_element": null, "method": "Periodic cells of alternating semiconductor and contact, each with two interfaces and its own orientation of the contact, which takes the strain. The learned potential PET-MAD chose each cell's endings and arrangement. The DFT code then relaxed all but the semiconductor's middle in r²SCAN (PAW, 480 eV). A barrier joins r²SCAN's Fermi level to the bulk's HSE06 band edges through the electrostatic potential in that middle. It and the interface energy are means of the cell's two interfaces. The interface energy is against the bulk semiconductor and the strained contact, whose strain energy is the learned potential's, at the chemical potentials given, which are in the middle of any range that is left free, and against the pure element for any added atoms. That with no reservoir has each cell at the potentials that favour it least, of those that the two crystals allow. A relaxation has settled once its forces are under 0.12 eV/Å and the next step promises under 0.03 eV, or once they are under 0.35 eV/Å and two steps have gained under 0.03 eV.", "check_against_measurements": {"summary": "This method failed its comparison with measurements on such contacts. Against published electron barriers of 28 contacts on ZnO and β-Ga₂O₃, it was 0.57 eV off (root mean square), and 0.28 eV too low on average. The difference between two contacts was 0.75 eV off, which is worse than the 0.25 eV of predicting none, as it makes barriers vary with the metal far more than measured ones do. Compounds and interface energies are unchecked. That comparison came before the search was made to favour stoichiometric faces, and a rerun of most of its cases was still worse than predicting none. The calculated gaps of ZnO and β-Ga₂O₃ are only 2.50 and 4.19 eV, against a measured 3.35 (as quoted in Allen's thesis, University of Canterbury, 2008) and 4.88 (as quoted by Mock et al., Physical Review B 96, 245205, 2017), so hole barriers are probably too low. So these values are this method's, and aren't known to be a real contact's.", "properties": {}}, "notes": ["every interface is clean and at 0 K; the search lets the outer 3 to 4 Å of each crystal mix, which for a reactive metal can take up most or all of the contact, as that may be only 11 Å thick", "the search is short and can miss the lowest arrangement, and the barriers have no image lowering or band bending", "the k-mesh is shifted to leave out the zone's centre, so states at a band's very edge aren't sampled; a negative barrier means that the Fermi level lies in the band, and its size is rough", "in choosing the cells, any more or less O than a stoichiometric face has was priced at whichever end of the semiconductor's range of chemical potentials favours it least"], "caution": "Some of these results are doubtful; see the notes after them.", "electron_barrier_eV": 0.43, "hole_barrier_eV": 3.75, "hse06_band_gap_eV": 4.19, "interface_energy_J_per_m2": -3.94, "interface_energy_with_no_reservoir_J_per_m2": -2.76, "values_are": "means over the cells", "cells_without_a_result": 0, "barrier_standard_error_eV": 0.27, "barrier_standard_error_is": "from the 0.27 eV by which such a contact's cells usually scatter", "chemical_potentials_against_the_elements_eV": {"Ga": -2.61, "O": -1.74, "Hf": 0.0}, "cells": [{"contact_face": "(0001)", "contact_strains_percent": [4.8, -5.0], "area_angstrom2": 35.3, "formula": "Ga34Hf30O54", "electron_barrier_eV": 0.43, "hole_barrier_eV": 3.75, "interface_energy_J_per_m2": -3.94, "k_mesh": [6, 4, 1], "largest_force_eV_per_angstrom": 0.11, "relaxation_settled": true, "thickest_mixed_layer_angstrom": 2.1, "contact_atoms": 30, "contact_atoms_over_3.6_angstrom_from_the_semiconductors": 16, "structure_from_the_learned_potential": {"lattice_angstrom": [[0.0, 5.808, 0.0], [-6.077, 0.0, 0.0], [0.006, 2.422, 44.739]], "species": ["Hf", "Hf", "Hf", "Hf", "O", "O", "O", "O", "Hf", "Hf", "Hf", "Hf", "O", "O", "Ga", "Ga", "Ga", "Ga", "O", "O", "O", "O", "Ga", "Ga", "Ga", "Ga", "O", "O", "O", "O", "O", "O", "O", "O", "Ga", "Ga", "Ga", "Ga", "O", "O", "O", "O", "Ga", "Ga", "Ga", "Ga", "O", "O", "O", "O", "O", "O", "O", "O", "Ga", "Ga", "Ga", "Ga", "O", "O", "O", "O", "Ga", "Ga", "Ga", "Ga", "O", "O", "O", "O", "O", "O", "O", "O", "Ga", "Ga", "Ga", "Ga", "O", "O", "O", "O", "Ga", "Ga", "Ga", "Ga", "O", "O", "O", "O", "O", "O", "Hf", "Hf", "Ga", "Ga", "O", "O", "Hf", "Hf", "Hf", "Hf", "Hf", "Hf", "Hf", "Hf", "Hf", "Hf", "Hf", "Hf", "Hf", "Hf", "Hf", "Hf", "Hf", "Hf", "Hf", "Hf"], "cartesian_positions_angstrom": [[0.002, 4.311, -15.768], [-3.036, 4.311, -15.768], [-4.554, 1.482, -15.674], [-1.516, 1.482, -15.674], [-1.519, 5.121, -14.347], [-4.557, 5.121, -14.347], [-4.556, 1.582, -13.535], [-1.518, 1.582, -13.535], [0.0, 0.27, -13.038], [-3.038, 0.27, -13.038], [-4.555, 3.489, -12.93], [-1.516, 3.489, -12.93], [-4.557, 5.329, -11.739], [-1.519, 5.329, -11.739], [0.002, 2.542, -10.704], [-3.037, 2.542, -10.704], [-1.517, 0.416, -10.005], [-4.555, 0.416, -10.005], [-3.037, 5.688, -9.038], [0.002, 5.688, -9.038], [-0.001, 2.911, -8.852], [-3.039, 2.911, -8.852], [-4.559, 2.972, -7.792], [-1.52, 2.972, -7.792], [-3.038, 5.753, -7.041], [-6.076, 5.753, -7.041], [-4.557, 4.553, -6.921], [-1.518, 4.553, -6.921], [-4.556, 1.338, -6.918], [-1.518, 1.338, -6.918], [-3.038, 0.166, -5.062], [0.001, 0.166, -5.062], [-3.038, 2.77, -4.931], [0.0, 2.77, -4.931], [-1.519, 1.561, -4.864], [-4.557, 1.561, -4.864], [-3.038, 4.38, -4.054], [0.0, 4.38, -4.054], [-1.519, 4.423, -3.02], [-4.557, 4.423, -3.02], [-1.519, 1.426, -2.931], [-4.557, 1.426, -2.931], [0.0, 1.469, -1.897], [-3.038, 1.469, -1.897], [-1.519, 4.288, -1.087], [-4.557, 4.288, -1.087], [0.0, 3.079, -1.02], [-3.038, 3.079, -1.02], [0.0, 5.69, -0.913], [-3.038, 5.69, -0.913], [-1.519, 4.504, 0.913], [-4.557, 4.504, 0.913], [-1.519, 1.308, 1.02], [-4.557, 1.308, 1.02], [0.0, 0.099, 1.087], [-3.038, 0.099, 1.087], [-1.519, 2.918, 1.897], [-4.557, 2.918, 1.897], [0.0, 2.961, 2.931], [-3.038, 2.961, 2.931], [0.0, 5.772, 3.02], [-3.038, 5.772, 3.02], [-4.557, 0.006, 4.054], [-1.519, 0.006, 4.054], [0.0, 2.826, 4.864], [-3.038, 2.826, 4.864], [-4.557, 1.616, 4.931], [-1.519, 1.616, 4.931], [-4.557, 4.233, 5.068], [-1.519, 4.233, 5.069], [0.0, 3.047, 6.909], [-3.038, 3.048, 6.913], [-0.001, 5.663, 6.988], [-3.039, 5.656, 6.998], [-1.517, 4.455, 7.028], [-4.561, 4.455, 7.028], [-3.037, 1.459, 7.855], [0.001, 1.46, 7.858], [-4.555, 1.441, 8.926], [-1.519, 1.441, 8.926], [-1.509, 4.373, 8.995], [-4.568, 4.373, 8.995], [-3.038, 4.382, 9.982], [0.0, 4.401, 10.023], [-1.522, 1.618, 10.829], [-4.555, 1.618, 10.829], [-3.038, 2.788, 10.918], [0.0, 2.795, 10.941], [0.0, 0.138, 11.083], [-3.039, 0.08, 11.087], [-1.577, 1.376, 12.834], [-4.493, 1.378, 12.834], [-3.033, 0.048, 13.259], [-6.071, 0.271, 13.293], [-4.728, 3.774, 14.182], [-1.344, 3.779, 14.19], [-3.04, 0.849, 15.219], [-0.001, 0.918, 15.27], [-3.036, 2.699, 16.285], [-4.559, 5.64, 16.372], [-1.514, 5.644, 16.376], [0.001, 2.694, 16.438], [-3.041, 4.453, 18.817], [-1.537, 1.565, 18.847], [-4.544, 1.564, 18.846], [-0.002, 4.515, 18.872], [-1.524, 5.612, 21.451], [-0.004, 2.722, 21.462], [-4.56, 5.613, 21.451], [-3.042, 2.724, 21.453], [-1.52, 3.828, 23.998], [-0.0, 0.937, 23.988], [-4.557, 3.828, 23.998], [-3.038, 0.938, 23.989], [-1.519, 5.614, 26.522], [-0.001, 2.692, 26.554], [-4.558, 5.614, 26.522], [-3.039, 2.692, 26.554]]}, "structure_relaxed_in_r2scan": {"lattice_angstrom": [[0.0, 5.808, 0.0], [-6.077, 0.0, 0.0], [-0.001, 2.45, 44.851]], "species": ["Hf", "Hf", "Hf", "Hf", "O", "O", "O", "O", "Hf", "Hf", "Hf", "Hf", "O", "O", "Ga", "Ga", "Ga", "Ga", "O", "O", "O", "O", "Ga", "Ga", "Ga", "Ga", "O", "O", "O", "O", "O", "O", "O", "O", "Ga", "Ga", "Ga", "Ga", "O", "O", "O", "O", "Ga", "Ga", "Ga", "Ga", "O", "O", "O", "O", "O", "O", "O", "O", "Ga", "Ga", "Ga", "Ga", "O", "O", "O", "O", "Ga", "Ga", "Ga", "Ga", "O", "O", "O", "O", "O", "O", "O", "O", "Ga", "Ga", "Ga", "Ga", "O", "O", "O", "O", "Ga", "Ga", "Ga", "Ga", "O", "O", "O", "O", "O", "O", "Hf", "Hf", "Ga", "Ga", "O", "O", "Hf", "Hf", "Hf", "Hf", "Hf", "Hf", "Hf", "Hf", "Hf", "Hf", "Hf", "Hf", "Hf", "Hf", "Hf", "Hf", "Hf", "Hf", "Hf", "Hf"], "cartesian_positions_angstrom": [[0.0, 4.379, -15.787], [-3.038, 4.376, -15.785], [-4.555, 1.551, -15.591], [-1.521, 1.551, -15.591], [-1.519, 5.167, -14.338], [-4.557, 5.167, -14.338], [-4.564, 1.571, -13.485], [-1.512, 1.571, -13.485], [0.0, 0.259, -12.915], [-3.038, 0.266, -12.922], [-4.555, 3.498, -12.957], [-1.521, 3.498, -12.957], [-4.554, 5.288, -11.693], [-1.522, 5.288, -11.693], [-0.0, 2.47, -10.729], [-3.038, 2.468, -10.73], [-1.52, 0.45, -9.978], [-4.558, 0.45, -9.978], [-3.039, 5.71, -8.967], [-0.001, 5.711, -8.968], [-0.001, 2.92, -8.84], [-3.039, 2.921, -8.841], [-4.558, 2.972, -7.796], [-1.52, 2.972, -7.796], [-3.04, 5.74, -7.033], [-6.078, 5.74, -7.034], [-4.559, 4.536, -6.873], [-1.521, 4.536, -6.873], [-4.56, 1.343, -6.88], [-1.521, 1.343, -6.88], [-3.038, 0.171, -5.028], [0.001, 0.171, -5.028], [-3.038, 2.77, -4.931], [0.0, 2.77, -4.931], [-1.519, 1.561, -4.864], [-4.557, 1.561, -4.864], [-3.038, 4.38, -4.054], [0.0, 4.38, -4.054], [-1.519, 4.423, -3.02], [-4.557, 4.423, -3.02], [-1.519, 1.426, -2.931], [-4.557, 1.426, -2.931], [0.0, 1.469, -1.897], [-3.038, 1.469, -1.897], [-1.519, 4.288, -1.087], [-4.557, 4.288, -1.087], [0.0, 3.079, -1.02], [-3.038, 3.079, -1.02], [0.0, 5.69, -0.913], [-3.038, 5.69, -0.913], [-1.519, 4.504, 0.913], [-4.557, 4.504, 0.913], [-1.519, 1.308, 1.02], [-4.557, 1.308, 1.02], [0.0, 0.099, 1.087], [-3.038, 0.099, 1.087], [-1.519, 2.918, 1.897], [-4.557, 2.918, 1.897], [0.0, 2.961, 2.931], [-3.038, 2.961, 2.931], [0.0, 5.772, 3.02], [-3.038, 5.772, 3.02], [-4.557, 0.006, 4.054], [-1.519, 0.006, 4.054], [0.0, 2.826, 4.864], [-3.038, 2.826, 4.864], [-4.557, 1.616, 4.931], [-1.519, 1.616, 4.931], [-4.557, 4.222, 5.036], [-1.52, 4.222, 5.036], [0.0, 3.046, 6.87], [-3.038, 3.047, 6.88], [0.0, 5.666, 6.927], [-3.038, 5.656, 6.944], [-1.514, 4.457, 7.03], [-4.562, 4.457, 7.03], [-3.038, 1.449, 7.839], [0.0, 1.452, 7.838], [-4.558, 1.432, 8.877], [-1.518, 1.432, 8.877], [-1.5, 4.379, 8.966], [-4.576, 4.379, 8.966], [-3.038, 4.346, 9.963], [0.0, 4.413, 10.04], [-1.515, 1.573, 10.805], [-4.562, 1.572, 10.805], [-3.038, 2.728, 10.823], [-0.0, 2.778, 10.88], [0.0, 0.177, 11.048], [-3.039, 0.03, 11.061], [-1.626, 1.378, 12.782], [-4.451, 1.378, 12.783], [-3.038, 0.024, 13.268], [-6.077, 0.488, 13.402], [-4.807, 3.847, 14.228], [-1.271, 3.848, 14.228], [-3.039, 0.888, 15.204], [0.0, 0.983, 15.362], [-3.038, 2.755, 16.266], [-4.553, 5.701, 16.422], [-1.524, 5.702, 16.422], [-0.0, 2.788, 16.519], [-3.039, 4.509, 18.831], [-1.578, 1.715, 18.88], [-4.499, 1.714, 18.879], [-0.0, 4.747, 18.948], [-1.525, 5.627, 21.535], [-0.001, 2.711, 21.504], [-4.553, 5.627, 21.535], [-3.039, 2.743, 21.481], [-1.521, 3.735, 24.047], [-0.001, 0.907, 23.996], [-4.557, 3.735, 24.046], [-3.039, 0.923, 23.988], [-1.522, 5.566, 26.577], [-0.001, 2.702, 26.626], [-4.556, 5.566, 26.577], [-3.039, 2.699, 26.625]]}}], "notes_on_the_results": {"notes": ["in cell 1 one or more of the contact's atoms have at least four O neighbours, as in their oxide, which the mixed layer's thickness can miss; the barrier is that of this reacted interface", "in cell 1 the two interfaces together hold much more O than the semiconductor's formula gives, as the search could add and remove atoms; a real contact with less O to draw on could have another barrier", "in its cell the two crystals have mixed, so the interface isn't abrupt: the barrier there is that of the mixed layer found, and not of the contact's own crystal and face, and the interface energy includes the heat of that reaction, as far as this thin cell and short search let it go", "the search could add or remove atoms at the chemical potentials given, as if from a reservoir, and the interface energy includes what that gained; had the two crystals been their only source, with pure elements left over, the same cells would give −2.76 J/m², or less if those elements reacted in turn", "the valence edge is the highest level on the k-mesh, without spin–orbit coupling, so the gap and the hole barrier may be a little over this method's converged values"]}, "run_times": ["structure search with the learned potential PET-MAD (118 atoms): 592 s on 16 vCPUs (AMD EPYC).", "r²SCAN relaxation (118 atoms): 178 s on 16 vCPUs (AMD EPYC).", "r²SCAN single point (118 atoms): 805 s on 16 vCPUs (AMD EPYC)."]}